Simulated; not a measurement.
{"formula": "FeNi6As", "space_group": "P4/mmm", "property": "magnetocrystalline anisotropy and orbital moments", "method": {"name": "r²SCAN with spin–orbit coupling, in the projected form, by second variation, summed by tetrahedra", "program": "dft", "known_error": "On 20 ferromagnetic metals in our tests, given their measured structures and orders, it had the measured easy direction for 16 and the anisotropy constant within a factor of two for 10, but another order can reverse its sign. r²SCAN has no unique form for spins that can tilt. On 60 random magnets with small cells, in the DFT code but with smearing, older PAW data and coarser k-meshes, the spin–orbit part in its multicollinear form, which we trust less, differed from the projected form's by a median of 21%, and had the other sign for 6. In the projected form, second variation came within 10% of self-consistent runs for 56 of the 58 of those that had both."}, "notes": ["The anisotropy field is 2K/M, the magnetic hardness is √(K/μ₀M²), and the bound on the energy product is for a coercivity as large as that field.", "The anisotropy is for 0 K, and includes the dipolar energy. We haven't tested the orbital moments against measurements.", "An element's sites are numbered as they come in the structure.", "The remaining notes are on the crystal's structure and ground state.", "r²SCAN puts the magnetic metals Cr, Fe and Co too low in energy beside many of their compounds, so one that has been made can seem unstable, most of all where that element is among its competing phases.", "r²SCAN can give a metal moments that are too large, or that the real one lacks, and can choose the wrong order."], "caution": "The crystal's structure or ground state is in some doubt; see the notes after the results.", "values": {"anisotropy_constant_MJ_per_m3": 0.51, "anisotropy_energy_meV_per_magnetic_atom": 0.047, "easy_axis": "c", "direction_is_clear_of_the_k_point_error": true, "anisotropy_field_T": 1.4, "magnetic_hardness_parameter": 0.9, "bound_on_the_energy_product_kJ_per_m3": 158, "spin_magnetisation_T": 0.89, "orbital_moments_μB": {"spins along c": {"Fe": 0.051, "Ni1": 0.04, "Ni2": 0.012, "Ni3": 0.04}, "spins along a": {"Fe": 0.05, "Ni1": 0.047, "Ni2": 0.027, "Ni3": 0.035}}}, "structure": {"cell": {"a": 3.529, "c": 7.114}, "sites": [["Fe", "1a", 0, 0, 0], ["Ni", "1c", 0.5, 0.5, 0], ["Ni", "1d", 0.5, 0.5, 0.5], ["Ni", "4i", 0, 0.5, 0.2448], ["As", "1b", 0, 0, 0.5]], "relaxed_in": "r²SCAN", "starting_structure": "a calculated one from the Alexandria database"}, "ground_state": {"method": "r²SCAN", "program": "dft", "energy_above_hull_meV_per_atom": 40, "magnetic_order": "ferromagnetic", "kind_of_order_is_decided_in_this_method": false}, "notes_on_the_results": {"notes": ["Spin–orbit coupling is added to the collinear state by second variation. In r²SCAN the spin moments within atomic spheres are Fe 3.25, Ni1 0.83, Ni2 0.40, Ni3 0.65, As 0.06 μB. The magnetic atoms are taken to be those of Fe, Ni1 and Ni3.", "The easy axis is c. Spins at right angles to it, along a, cost 0.047 meV per magnetic atom more, so K = 0.51 MJ/m³, to within about 0.13 from the k-points and how they are summed.", "In meV per magnetic atom, the energy along a less that along c is made of +0.0326 from spin–orbit coupling in second variation with smearing, +0.0241 from removing the smearing and −0.0099 from the dipolar fields between the atoms (without a sample's shape). Half the change in each element's spin–orbit energy is Fe +0.0007, Ni +0.0279, As +0.0044. That splits what two elements cause together equally between them, and would add up to the first part if second order were exact. The shares leave out what removing the smearing adds, so they are at best a rough guide to which element causes the anisotropy.", "Orbital moments are means over a site's atoms, projected on orthogonalised (Löwdin) atomic orbitals, in second variation, and positive where parallel to the atom's spin.", "The dipolar part is summed over the spin density of the run without spin–orbit coupling. It leaves out each atom's field on itself, taking an atom to be all the points that lie nearest to it.", "In its projected form, r²SCAN sees the spin density only along the direction that is being tested, so a tilt of the spins away from that direction has no exchange field.", "The finest k-mesh has 11,664 points. The directions' energies are summed on it by tetrahedra, which have no smearing but converge more slowly with the k-mesh. The density, the spin and orbital moments and the elements' shares have a Gaussian smearing of 0.1 eV. The PAW data and the cutoff, of 561 eV, are the defaults of the DFT code.", "The remaining notes are on the crystal's structure and ground state.", "The magnetic order is undecided, since the lowest states are too close to rank with confidence."]}, "run_times": {"this_property": ["r²SCAN single point (8 atoms, 432 k-points, spin-polarised): 17 s on 4 vCPUs (Intel Xeon).", "NumPy and SciPy, dipolar sum over the spin density: 3 s on 4 vCPUs (Intel Xeon).", "r²SCAN single point with force-theorem magnetic anisotropy, continued from the converged state, 2 runs (8 atoms, 432 k-points, spin-polarised): 2.6 min (3,456-point k-mesh for the non-self-consistent bands) and 5.4 min (11,664-point k-mesh for the non-self-consistent bands) on 4 vCPUs (Intel Xeon).", "Together these used 33 vCPU-minutes."]}}